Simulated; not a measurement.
{"formula": "CsBF4", "space_group": "Pnma", "property": "point defect", "of": {"defect": "O on F's site", "site": ["F", "4c", 0.1237, 0.25, 0.556]}, "method": {"name": "r²SCAN supercell at one k-point, searched from several starting structures in PBEsol, relaxed in VASP, given its energies by single points in our DFT code, corrected for its size, and set against HSE06's band edges", "program": "VASP 6.6.1 for the supercells' structures, with our DFT code for their energies, our DFT code for the band edges and the permittivity, and pydefect 0.10.1 for the correction", "known_error": "Twenty-four acceptors' levels were 0.26 eV from measured ones on average, and mostly too deep; formation energies were 0.5 eV off for Schottky and Frenkel pairs, nearly all in halides, and a like calculation of neutral oxygen vacancies was 0.8 eV off. All those tests but the oxygen vacancies' had VASP's energies for the supercells, and not our DFT code's. The cells weren't relaxed again in our DFT code, which would usually change the energies only slightly. A capture's relaxation and emission peak are more sensitive to that."}, "notes": ["The remaining notes are on the crystal's structure and ground state.", "The gap of a halide in r²SCAN is typically 25 to 35% too narrow, by our tests."], "caution": "Some of these results are doubtful; see the notes after them.", "values": {"host_band_gap_eV": 10.04, "stable_charges": [2, 1, 0, -1], "transition_levels": [{"charges": "+2/+1", "above_valence_band_eV": 0.76, "below_conduction_band_eV": 9.28}, {"charges": "+1/0", "above_valence_band_eV": 1.89, "below_conduction_band_eV": 8.15}, {"charges": "0/-1", "above_valence_band_eV": 5.26, "below_conduction_band_eV": 4.78}], "formation_energy_with_fermi_level_at_valence_band_top_eV": {"+3": null, "+2": -0.69, "+1": null, "0": 1.95, "-1": 7.21}, "formation_energy_with_fermi_level_in_mid_gap_eV": 1.95, "growth_for_these_energies": {"favours_the_defect": "most", "chemical_potentials_from_elements_at_0_K_eV": {"O": -1.1, "F": -2.86}, "in_equilibrium_with": ["O₂ gas at 1000 K and 1 bar", "solid CsBOF₂ from OQMD"]}, "unpaired_electrons": {"+2": 1, "+1": null, "0": 1, "-1": 0}, "capture_of_a_carrier": {"charge_before": -1, "captures": "hole", "zero_phonon_line_eV": 5.26, "relaxation_energy_eV": 1.74, "mean_phonon_energy_meV": 104, "huang_rhys_factor": null, "classical_barrier_to_nonradiative_capture_eV": 1.77, "emission_peak_if_radiative_eV": 3.52, "emission_width_at_300_K_eV": 1.02}}, "structure": {"cell": {"a": 9.73, "b": 5.702, "c": 7.653}, "sites": [["Cs", "4c", 0.1967, 0.25, 0.1559], ["B", "4c", 0.0406, 0.25, 0.7047], ["F", "4c", 0.1237, 0.25, 0.556], ["F", "4c", 0.4013, 0.25, 0.8405], ["F", "8d", 0.0693, 0.0494, 0.806]], "relaxed_in": "r²SCAN", "starting_structure": "a measured one from the Crystallography Open Database"}, "ground_state": {"method": "r²SCAN", "program": "our DFT code", "energy_above_hull_meV_per_atom": 0, "magnetic_order": "none"}, "notes_on_the_results": {"notes": ["Charges from +3 to −1 were calculated, in a supercell of 48 atoms whose images lie 9.5 Å apart. There, at one mean-value k-point, away from Γ, VASP relaxed 22 defect structures with PBEsol, and then, with r²SCAN, the best at each charge that the defect held. A relaxation stops, often at its first step in the second functional, once it is predicted to gain under 4 meV more in the first or 8 meV in the second, and that gain is counted. One that runs out of steps may have up to 50 meV left. The size correction (after Kumagai and Oba) uses a static permittivity of 4.2 to 5.4 by axis. Of three sites it is on the one that is lowest at a charge of −1, by 0.01 and 0.03 eV in PBEsol. Its other charges were started only there, and on another site its levels may differ.", "Aligned by the mean electrostatic potential, HSE06's valence-band top lies 1.15 eV below r²SCAN's, and its conduction-band bottom 0.16 eV above r²SCAN's, whose gap is 8.74 eV with the supercell's settings. Unless it is said below, a deep level stays put while those edges move, so its depth changes by that edge's shift.", "The formation energies and levels are from single points in our DFT code with r²SCAN, at the same k-point, on the structures that VASP relaxed: the perfect cell's and the defect's at charges of +3, +2, +1, 0 and −1. The elements' energies are our DFT code's too, as the chemical potentials are. The structures, the spins, the orbitals that decide which states count and the relaxation that follows a capture are VASP's. So are r²SCAN's own gap and band edges above, and the energy by which the perfect crystal traps a carrier, which therefore compares only roughly with the energies here.", "At a charge of −1, it has 1 B at 1.33 Å, where F had 1 B at 1.40 Å, and lies 0.3 Å off the site. At a charge of 0, with one unpaired electron and 88% of the atoms' spin on one O, it has 1 B at 1.44 Å, where F had 1 B at 1.40 Å. At a charge of +1, with two unpaired electrons and 77% of the atoms' spin on one O, it has 1 B at 1.57 Å, where F had 1 B at 1.40 Å, and 2 F atoms have moved 1.0 Å towards the defect's site. At a charge of +2, with one unpaired electron and 65% of the atoms' spin on one O, it has 1 F at 1.37 Å, where F had 1 B at 1.40 Å (of which 1 B is now 1.73 Å away), and lies 1.1 Å off the site, and 2 F atoms have moved 1.9 to 2.2 Å towards the defect's site.", "At a charge of −1 the defect can capture a hole from the valence-band top, which frees 5.26 eV. The atoms then move, by 6.3 amu^½ Å in mass-weighted distance, and give 1.74 eV to phonons, so the emission peaks at 3.52 eV. Of that relaxation, 0.66 eV is the correction for the cell's size, mostly for the ions' polarisation beyond it. The motion and its forces are only those within the cell. By the forces that set off that motion, the phonons' mean energy is 104 meV, and so the Huang–Rhys factor is 17. That makes the band 1.00 eV wide at half its height in the cold, and 1.02 eV at 300 K. The two states' parabolas cross 1.8 eV up, which is the classical barrier to capture without light. Any error in HSE06's gap passes into these energies. Stiff modes rule the phonons' mean energy, and far softer ones the atoms' motion, so that Huang–Rhys factor can't be trusted. The hole is taken from its band's edge, though by this method it first traps itself in this crystal, by 1.95 eV, which would lower the zero-phonon line by as much. In our tests in GaN, this method's emission peaks were 0.15 to 0.9 eV too low.", "At a charge of −1 at least one starting structure didn't settle, or rearranged the whole cell, and is left out. The spin isn't settled, since with no unpaired electrons the charge of +1 lies only about 0.01 eV higher than with two.", "F₂ and O₂ are taken as no richer than at 1000 K and 1 bar, and all else is at 0 K. With the Fermi level near enough to the valence-band top, or less than 2.83 eV below the conduction-band bottom, its energy is below zero, so it would form until it had pushed the Fermi level back.", "At a charge of +3, where it isn't stable, the last carriers may be the band's own, which only so small a cell holds near the defect. The size correction reaches 2.7 eV, so the energy at a charge of +3 and +2 is less sure. The level (+2/+1) lies inside r²SCAN's own valence band, and would leave the gap if it moved with that edge to HSE06's. By this method, the last hole at a charge of +2 and +1 is bound hardly more deeply, if at all, than one that traps itself in the perfect crystal, which gains 1.95 eV with its self-interaction avoided. So it may belong or pass to the host, and those charges may not be stable. Each charge's spin was chosen at a k-point that splits degenerate levels, and in PBEsol unless another came close there, so a higher one may be the true one. Only the nearest neighbours are listed, so longer bonds may be left out. HSE06 often makes so wide a gap too narrow, by a few tenths of an eV or, in the widest, by over 2 eV, so levels may lie further from one edge or both than is given, and one just inside the true gap may be missed. The edges' error also passes into the formation energies of charged states, and of those with a shallow or localised carrier.", "With two or more holes, this defect may have a lower structure than the search found, since the atoms around it can then bond or move in more ways than were tried. So the values that this is likeliest to change aren't given, and the others are for the structures that were found.", "The remaining notes are on the crystal's structure and ground state.", "Learned potentials relaxed some other structures of this formula and put them higher, and DFT didn't calculate them, so one may still be lower."]}, "run_times": {"this_property": ["Our DFT code, r²SCAN single point (24 atoms, 24 k-points): 24 s on 4 vCPUs (Intel Xeon).", "Our DFT code, HSE06 single point (24 atoms, 18 k-points): 45 s on 16 vCPUs (AMD EPYC).", "Our DFT code, r²SCAN single point with band energies (24 atoms, 54 k-points, bands at 4 k-points): 34 s on 4 vCPUs (Intel Xeon).", "Our DFT code, r²SCAN DFPT Γ-point phonons, permittivity and Born charges with their ground state (24 atoms, 24 k-points, further k-points of its own for the field's response): 32 s on 16 vCPUs (AMD EPYC).", "pydefect, finite-size charge corrections, 25 runs: 1 to 4 s each on 4 vCPUs, summing to 54 s.", "Our DFT code, r²SCAN single point, 6 runs (48 atoms, 1 k-point): from 13 s (charged cell) to 34 s (spin-polarised) on 4 vCPUs (Intel Xeon), summing to 2.4 min.", "Its runs, timed or not, include those on the perfect crystal, and any on an element, but not those behind its hull of competing phases."]}}